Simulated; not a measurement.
{"formula": "BaSrTe4", "space_group": "P4/nbm", "property": "refractive index and optical absorption", "method": {"name": "r²SCAN+rVV10 by independent particles, moved to HSE06's gap, without excitons, local fields, phonons or spin–orbit coupling", "program": "dft", "known_error": "In our tests on 54 crystals with direct gaps over 1.2 eV, it missed the refractive index measured below the gap by 3% on average, while Abbe numbers were about a quarter too high, and absorption near the edge was often only half the measured."}, "notes": ["Local fields, which are strong in a molecule or a molecular ion, would lower the index most along its bonds, and can halve the birefringence. If p, d or f levels of Te form a band edge, spin–orbit coupling mixes them, which can brighten a weak or forbidden transition, though not one that parity forbids, and can shrink the spread between polarisations.", "The onsets share the error of HSE06's gap. In our tests on 150 semiconductors to which it gave 1 to 4 eV, HSE06 missed the measured gap by 0.3 eV on average, and was up to about 1 eV too narrow in ionic ones.", "The remaining notes are on the crystal's structure and ground state.", "Without spin–orbit coupling, a narrow gap in r²SCAN+rVV10 of a compound of Sb, Te, Hg or Tl can be too wide as well as too narrow."], "caution": "Some of these results are doubtful; see the notes after them.", "structure": {"origin_choice": 2, "cell": {"a": 7.109, "c": 8.662}, "sites": [["Ba", "2a", 0.25, 0.25, 0], ["Sr", "2b", 0.25, 0.25, 0.5], ["Te", "8m", 0.1113, 0.8887, 0.2623]], "relaxed_in": "r²SCAN+rVV10", "starting_structure": "a calculated one from the Alexandria database"}, "values": {"refractive_index_at_long_wavelengths": 2.82, "electronic_permittivity": 7.94, "refractive_index_at_589_nm": 3.62, "refractive_index_at_589_nm_by_polarisation": {"across c": 3.99, "along c": 2.73}, "birefringence_at_long_wavelengths": 0.622, "birefringence_at_589_nm": 1.258, "abbe_number": null, "onset_of_direct_absorption_at_1_per_μm_eV": 1.97, "onset_above_band_gap_eV": 0.97, "onset_of_direct_absorption_at_10_per_μm_eV": 2.23, "direct_absorption_at_589_nm_per_μm": 4.6, "efficiency_of_an_ideal_solar_cell_0.5_μm_thick_by_direct_absorption_percent": 9.7}, "ground_state": {"method": "r²SCAN+rVV10", "program": "dft", "energy_above_hull_meV_per_atom": 14, "magnetic_order": "none"}, "notes_on_the_results": {"notes": ["Every transition is moved up by 0.35 eV, which makes the least direct gap 1.70 eV, as in HSE06. The band gap in HSE06 is 1.00 eV, and without phonons nothing is absorbed between the two.", "The transition across r²SCAN+rVV10's least direct gap, at Γ, is forbidden or nearly so: its Kane energy 2|p|²/m is under 0.01 eV. The first transition at that point whose mean Kane energy is 1 eV or more lies 2.14 eV higher.", "Some polarisation reaches 1 per μm at 1.96 eV, and at 2.15 eV all of them do, a spread of 0.19 eV. By axis, it is first reached at 1.96 eV across c and 2.15 eV along c.", "Up to 9 eV, the mean ε₂, smoothed, has peaks of 5.5 at 2.5 eV, 13 at 3.5 eV and 9.1 at 6.3 eV.", "Light of 589 nm lies above the direct gap, so the index there is the real part of a complex one, which we haven't tested and which can change fast with the wavelength. The mean index doesn't rise from 656 nm to 486, where it is 3.31 and 3.24, so it has no Abbe number.", "Sunlight (AM1.5G) offers 48.2 mA/cm² above the band gap of 1.00 eV, of which a film 500 nm thick on a mirror, with no reflection at its front, absorbs 15.4 by direct transitions. With only the radiative loss of a perfect absorber with that gap, a film's efficiency would be 9.7%. With so indirect a gap a real film also absorbs with a phonon's help, as silicon does, and could be far more efficient.", "Spin–orbit coupling, which is left out, narrows the least direct gap by 0.06 eV, and may move the onsets by as much."]}, "run_times": {"this_property": ["HSE06 single point with band energies (12 atoms, 32 k-points, bands at 1 k-point): 44 s on 16 vCPUs (AMD EPYC).", "r²SCAN+rVV10 single point with independent-particle optics, 2 runs (12 atoms, 72 k-points): 30 s (1 k-point for the optics, 41 empty bands) and 12 min (95 empty bands) on 4 vCPUs (AMD EPYC).", "Together these used 61 vCPU-minutes."]}}